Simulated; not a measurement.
{"formula": "ScZr2Al", "space_group": "Cmcm", "property": "Bader charges", "method": {"name": "r²SCAN, with Bader's analysis of the density", "program": "our DFT code", "known_error": "In our tests on over 100 crystals, our DFT code's and VASP's mean charges of an element differed by 0.01 e in the median, and by about 0.3 e at most, in perchlorates, where our DFT code's match a calculation with all the electrons."}, "notes": ["A Bader charge is not an oxidation state: in a salt it's usually smaller, and in an alloy it also counts how the atoms share the space.", "Our own script averages the atoms' charges, and gives any maximum of the density on a bond between two like atoms of a non-metal or metalloid to those atoms.", "Electrons between the atoms, as in an electride, count as an atom's unless the density has a maximum there."], "caution": "The crystal's structure or ground state is in some doubt; see the notes after the results.", "values": {"mean_charges_e": {"Sc": 1.19, "Zr": 0.16, "Al": -1.52}, "mean_basin_volumes_Å3": {"Sc": 13.1, "Zr": 22.4, "Al": 26.6}}, "structure": {"cell": {"a": 6.217, "b": 10.737, "c": 5.065}, "sites": [["Sc", "4c", 0, 0.1694, 0.25], ["Zr", "8g", 0.2395, 0.4129, 0.25], ["Al", "4c", 0, 0.6671, 0.25]], "relaxed_in": "r²SCAN", "starting_structure": "a calculated one from the Open Quantum Materials Database"}, "ground_state": {"method": "r²SCAN", "program": "our DFT code", "energy_above_hull_meV_per_atom": 40, "magnetic_order": "none"}, "notes_on_the_results": {"notes": ["The remaining notes are on the crystal's structure and ground state.", "Another structure of this formula, one from Alexandria in space group P4/mmm, lies 9 meV per atom below the crystal."]}, "run_times": {"this_property": ["Our DFT code, r²SCAN single point with Bader charges (8 atoms, 576 k-points): 31 s on 4 vCPUs (Intel Xeon)."]}}